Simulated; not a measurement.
{"formula": "Y2O3", "space_group": "Pnma", "property": "point defect", "of": {"defect": "Mg on Y's site", "site": ["Y", "4c", 0.1822, 0.25, 0.198]}, "method": {"name": "DD-RSH-CAM supercell at one k-point, with the atoms held where r²SCAN left them after a search in PBEsol, and corrected for its size", "program": "VASP 6.6.1, with our DFT code for the band gap and the permittivities, and pydefect 0.10.1 for the correction", "known_error": "Four deep acceptors' levels were 0.4 to 1.2 eV deeper than measured."}, "notes": ["This Mg has no valence electron left to give once the defect's charge is −1, so at +1 the further holes are on the host's atoms. Only the nearest neighbours are listed, so longer bonds may be left out.", "In our tests on nine oxides of Zn, Cd or main-group metals, DD-RSH-CAM's gap was always wider than the measured one, by 0.7 eV on average. So this gap may be too wide, and levels may lie nearer one edge or both than is given.", "The remaining notes are on the crystal's structure and ground state.", "The gap in r²SCAN is typically 20 to 30% too narrow, by our tests."], "caution": "Some of these results are doubtful; see the notes after them.", "values": {"host_band_gap_eV": 5.38, "stable_charges": [1, -1], "transition_levels": [{"charges": "+1/-1", "above_valence_band_eV": 1.56, "below_conduction_band_eV": 3.82}]}, "structure": {"cell": {"a": 5.975, "b": 3.315, "c": 12.926}, "sites": [["Y", "4c", 0.1822, 0.25, 0.198], ["Y", "4c", 0.2594, 0.25, 0.9492], ["O", "4c", 0.0255, 0.25, 0.3916], ["O", "4c", 0.1287, 0.25, 0.7806], ["O", "4c", 0.3614, 0.25, 0.5631]], "relaxed_in": "r²SCAN", "starting_structure": "a calculated one from the Materials Cloud three-dimensional crystals database, as copied in the data set Massive Atomic Diversity"}, "ground_state": {"method": "r²SCAN", "program": "our DFT code", "energy_above_hull_meV_per_atom": 101, "magnetic_order": "none"}, "notes_on_the_results": {"notes": ["Charges from +1 to −1 were calculated, in a supercell of 120 atoms whose images lie 11.6 Å apart. There, at one mean-value k-point, away from Γ, VASP relaxed ten defect structures with PBEsol, and then, with r²SCAN, the best at each charge that the defect held. A relaxation stops, often at its first step in the second functional, once it is predicted to gain under 4 meV more in the first or 8 meV in the second, and that gain is counted. One that runs out of steps may have up to 50 meV left. The size correction (after Kumagai and Oba) uses a static permittivity of 20 to 31 by axis. Of two sites it is on the one that is lowest at a charge of −1, by 0.11 eV in PBEsol. Its other charges were started only there, and on another site its levels may differ.", "VASP then ran DD-RSH-CAM on three of the defect's structures and on the perfect cell, with the atoms held. Those are the states that were stable in r²SCAN or might become so, and the hybrid hasn't tested any other charge. The valence-band top is the perfect cell's highest level, moved by r²SCAN's step from its k-point to the true top, and the gap of 5.4 eV is DD-RSH-CAM's by our DFT code. DD-RSH-CAM's share of exact exchange falls from 100% at short range to 23% at long range, which is the inverse of the crystal's electronic permittivity, and is half way between at 0.3 Å.", "As the Fermi level rises through the gap, the defect's charge goes from +1 to −1. (+1/−1) lies 1.56 eV above the valence-band top and 3.82 eV below the conduction-band bottom. It takes more than one electron at once (negative U), and there the charge 0 lies 0.17 eV higher.", "Counting from the valence-band top, the study from r²SCAN's energies, in HSE06's gap of 4.3 eV, has (+1/0) unsettled at 0.50 eV; (0/−1) at 0.79 eV. That puts (0/−1) 3.49 eV below HSE06's conduction-band bottom. That study's energy at a charge of 0 isn't plain r²SCAN's, whose self-interaction tends to spread a carrier. The trapped hole's energy is taken from its orbital, as calculated in the same structure without that carrier.", "At a charge of −1, it has 5 O at 1.99 to 2.31 Å, where Y had 8 O at 2.27 to 2.67 Å (of which 3 O are now 2.92 to 3.30 Å away), and lies 0.5 Å off the site. At a charge of +1, it has 5 O at 2.01 to 2.58 Å, where Y had 8 O at 2.27 to 2.67 Å (of which 3 O are now 2.92 to 3.35 Å away), and lies 0.6 Å off the site, and two O have formed a bond of 1.53 Å.", "At a charge of +1, DD-RSH-CAM leaves a force of 1.4 eV/Å, net of any in the perfect cell, on an atom, so that state might gain up to some tenths of an eV by relaxing. With self-interaction taken out, the study in r²SCAN traps a hole 0.79 eV from the valence-band top, at a charge of 0. Methods can differ by half an eV or more on such a carrier, even on one structure.", "The remaining notes are on the crystal's structure and ground state.", "The crystal lies 101 meV per atom above another structure of this formula, a measured one (COD 1513300) in space group Ia-3."]}, "run_times": {"this_property": ["Our DFT code, r²SCAN DFPT permittivity and Born charges with their ground state (20 atoms, 36 k-points, further k-points of its own for the field's response): 17 s on 16 vCPUs (AMD EPYC).", "Our DFT code, RPA@r²SCAN dielectric matrix at one q-point with its ground state (20 atoms, 4 k-points, 1,068 empty bands, 150 eV screening cutoff): 45 s on 16 vCPUs (AMD EPYC).", "Our DFT code, DD-RSH-CAM single point (20 atoms, 24 k-points): 58 s on 16 vCPUs (AMD EPYC).", "Our DFT code, DD-RSH-CAM's screened stand-in single point with band energies (20 atoms, 24 k-points, bands at 2 k-points): 55 s on 16 vCPUs (AMD EPYC).", "Our DFT code, r²SCAN single point (20 atoms, 36 k-points): 11 s on 4 vCPUs (AMD EPYC).", "Our DFT code, HSE06 single point with band energies (20 atoms, 24 k-points, bands at 2 k-points): 54 s on 16 vCPUs (AMD EPYC).", "Our DFT code, r²SCAN single point with band energies (20 atoms, 135 k-points, bands at 4 k-points): 18 s on 4 vCPUs (AMD EPYC).", "Our DFT code, r²SCAN DFPT Γ-point phonons, permittivity and Born charges with their ground state (20 atoms, 36 k-points, further k-points of its own for the field's response): 48 s on 16 vCPUs (AMD EPYC).", "pydefect, finite-size charge corrections, 23 runs: 2 to 4 s each on 4 vCPUs (AMD EPYC), summing to 61 s.", "Its runs, timed or not, include those on the perfect crystal, and the semilocal search for the defect's structures."]}}